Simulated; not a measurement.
{"formula": "KMnRhCl6", "space_group": "P312", "property": "effective masses", "method": {"name": "r²SCAN+U+rVV10 without spin–orbit coupling or phonons, as the bare bands' conductivity masses, averaged over each edge's carriers at 300 K", "program": "The DFT code and BoltzTraP2 26.3.1"}, "notes": ["A carrier's mass is the harmonic mean over directions.", "The distance to the next band is the least at one k-point, among the states within 0.1 eV of the edge.", "A density-of-states mass is that of one band with both spins which would hold as many carriers.", "The moments are held in their order, which a real crystal may have lost at 300 K. Another order, even of nearly the same energy, can halve or double a heavy mass.", "These masses can depend strongly on the U, and with the same U two codes differed by a quarter in one of our tests. Real carriers in such a crystal may hop as small polarons, which are left out.", "Coordinates of k are in the reciprocal axes of the conventional cell.", "The remaining notes are on the crystal's structure and ground state.", "In our tests on five chlorides and bromides, the gap in r²SCAN with a U was up to 1.5 eV too narrow.", "r²SCAN+U+rVV10 can choose the wrong magnetic order, or give one to a crystal that really has none."], "caution": "Some of these results are doubtful; see the notes after them.", "structure": {"cell": {"a": 6.321, "c": 6.81}, "sites": [["K", "1a", 0, 0, 0], ["Mn", "1d", "1/3", "2/3", 0.5], ["Rh", "1f", "2/3", "1/3", 0.5], ["Cl", "6l", 0.3738, 0.0217, 0.7006]], "relaxed_in": "r²SCAN+U+rVV10 (U = 1.7 eV on Mn)", "starting_structure": "a calculated one from the Alexandria database"}, "values": {"electron_mass_mₑ": 6.3, "electron_masses_by_direction_mₑ": {"in the ab plane": 7.9, "along c": 4.6}, "electron_density_of_states_mass_mₑ": 8.6, "effective_density_of_conduction_states_at_300_K_per_cm3": 6.3e+20, "conduction_bottom_at": "near k = (0.64, −0.32, 0.3)", "distance_to_the_next_conduction_band_of_its_spin_eV": 0.05, "distance_to_the_conduction_bottom_of_the_other_spin_eV": 0.0, "hole_mass_mₑ": 9.1, "hole_masses_by_direction_mₑ": {"in the ab plane": 8.3, "along c": 11}, "hole_density_of_states_mass_mₑ": 8.8, "effective_density_of_valence_states_at_300_K_per_cm3": 6.5e+20, "valence_top_at": "near k = (0.32, 0.32, 0.04)", "distance_to_the_next_valence_band_of_its_spin_eV": 0.01, "distance_to_the_valence_top_of_the_other_spin_eV": 0.18}, "ground_state": {"method": "r²SCAN+U+rVV10", "program": "dft", "energy_above_hull_meV_per_atom": 31, "magnetic_order": "ferromagnetic", "kind_of_order_is_decided_in_this_method": false}, "notes_on_the_results": {"notes": ["The remaining notes are on the crystal's structure and ground state.", "The magnetic order is undecided, since the lowest states are too close to rank with confidence."], "on_the_method": {"known_error": "We have no test on magnets or on bands as narrow as its electrons' and holes', whose masses depend strongly on the functional and the U, and whose real carriers often hop as small polarons."}}, "run_times": {"this_property": ["r²SCAN+U+rVV10 single point with band energies, 4 runs (9 atoms, 192 k-points, spin-polarised): from 22 s to 29 s (both of those: bands at 320 k-points) on 16 vCPUs, summing to 1.7 min.", "r²SCAN+U+rVV10 single point with band energies (9 atoms, 192 k-points, bands at 2 k-points, spin-polarised): 27 s on 4 vCPUs (AMD EPYC).", "BoltzTraP2, band interpolation and Boltzmann transport (9 atoms, 11 bands, 227 irreducible k-points): 7 s on 4 vCPUs (AMD EPYC).", "Together these used 30 vCPU-minutes."]}}